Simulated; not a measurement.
{"series": "Ga adatoms on faces of Co", "what_changes": "the face", "about": "These values are gathered from the members' own records, and the series may have further members that aren't given here. A pair of members is compared in the methods that have both. The methods disagree on it if two put it in opposite orders, each by more than any stated margin, and it's otherwise too close to tell if one is within that margin. Signs are counted likewise. A percentage is null where the mean size is within the margin. Agreement between methods doesn't show that they're right.", "quantities": [{"quantity": "barrier for hopping, in the easiest direction, in eV", "methods_and_checks": ["Plane-wave PAW in the DFT code. Sites and paths were searched on a learned potential that was corrected to each member's first method, and were converged in every semilocal one, while any hybrid's values are single points. A barrier for hopping is the highest saddle on the lowest route that was found from the adatom's lowest site to a copy of it, less that site's energy. On flat faces, mostly of metals, r²SCAN+rVV10's barriers have a median error of 26% against 87 measurements, which misses our mark of 20%."], "members": [{"member": "Co(0001)", "RPBE": 0.041, "r²SCAN+rVV10": 0.149}, {"member": "Co(10-10)", "RPBE": 0.183, "r²SCAN+rVV10": 0.169}, {"member": "fcc Co(111)", "RPBE": 0.043, "r²SCAN+rVV10": 0.153}], "agreement": {"margin": 0.02, "r²SCAN+rVV10 against RPBE": {"on_each_member's_sign": {"agree": 3, "disagree": 0}, "on_each_pair's_order": {"agree": 0, "disagree": 0, "too_close_to_tell": 3}, "mean_difference": 0.068, "mean_absolute_difference_as_percent_of_the_mean_size": 86.9, "mean_absolute_difference_in_changes_between_members_as_percent_of_their_mean_size": 87.3}}}, {"quantity": "adsorption energy, in eV", "methods_and_checks": ["Plane-wave PAW in the DFT code. Sites and paths were searched on a learned potential that was corrected to each member's first method, and were converged in every semilocal one, while any hybrid's values are single points. An adsorption energy is from the clean slab and the free atom, and is negative where the atom binds. Against 26 measured adsorption energies of metal atoms, nearly all on metals, r²SCAN+rVV10's median error is 26% (0.53 eV; always guessing the measured median gives 15%), and it binds too strongly in 21. That misses our mark of 10%."], "members": [{"member": "Co(0001)", "RPBE": -2.646, "r²SCAN+rVV10": -3.453}, {"member": "Co(10-10)", "RPBE": -3.058, "r²SCAN+rVV10": -3.794}, {"member": "fcc Co(100)", "note": "Its own record lists a doubt.", "RPBE": -2.923, "r²SCAN+rVV10": -3.546}, {"member": "fcc Co(111)", "RPBE": -2.673, "r²SCAN+rVV10": -3.578}], "agreement": {"margin": 0.02, "r²SCAN+rVV10 against RPBE": {"on_each_member's_sign": {"agree": 4, "disagree": 0}, "on_each_pair's_order": {"agree": 5, "disagree": 1}, "mean_difference": -0.768, "mean_absolute_difference_as_percent_of_the_mean_size": 27.2, "mean_absolute_difference_in_changes_between_members_as_percent_of_their_mean_size": 61.7}}}]}